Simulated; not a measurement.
{"formula": "Sc2Ti4Ge3N3", "space_group": "C2/c", "property": "orbital make-up of the electronic states", "method": {"name": "r²SCAN, with Löwdin's projections of the states", "program": "our DFT code", "known_error": "In our tests on 61 crystals, our DFT code and VASP agreed within 0.05 eV on a centre and 1 point on a share nine times in ten, but another choice of orbitals often changes a share by 10 to 60% of itself, and typically moves a centre by 0.1 eV, or by 0.3 for an early metal's d and 0.7 for a metal's p."}, "notes": ["Our DFT code projects the states on free atoms' orbitals, made orthogonal by Löwdin's method, and our own script averages over energy, so counts and shares are approximate.", "A shell's centre is the mean energy of the middle 80% of its filled states, over all its element's atoms, and its marks are the means around their 10% and 90% points. Its count includes its share of the bonds, so a formally empty shell has one too.", "What a shell has below the lowest energy that is counted, as in the 2s bands of N, O and F, is left out, so its count can be short.", "Energies are from the Fermi level, and states are counted down to −12 eV, or −17 for Ge 4s. A shell may have gaps between its marks, so its centre is a mean and needn't be a level. Weight in a distant band can pull a mark far out, and the centre too.", "Densities of states are of both spins, and are converged to about 5%, except beside narrow peaks and in dips. Those at the Fermi level are averaged over about 0.1 eV, so beside a steep edge they take in its tail.", "The rest of the states lies in shells that aren't named, such as most elements' outer s, or in no orbital, as between the atoms. Most metals' empty p shells aren't projected on, so their neighbours' counts and shares take in part of that weight.", "The d shell of Sc is wide enough to take in part of the neighbours' states, so its weight in the filled states and at the Fermi level can be too high."], "values": {"filled_shells": {"Sc 3d": {"electrons_per_atom": 1.8, "centre_eV": -2.96, "lower_mark_eV": -6.5, "upper_mark_eV": -0.4}, "Ti 3d": {"electrons_per_atom": 2.7, "centre_eV": -2.81, "lower_mark_eV": -6.1, "upper_mark_eV": -0.4}, "Ge 4s": {"electrons_per_atom": 1.5, "centre_eV": -8.95, "lower_mark_eV": -11.5, "upper_mark_eV": -4.8}, "Ge 4p": {"electrons_per_atom": 2.9, "centre_eV": -3.4, "lower_mark_eV": -7.7, "upper_mark_eV": -1.4}, "N 2p": {"electrons_per_atom": 4.1, "centre_eV": -5.29, "lower_mark_eV": -6.3, "upper_mark_eV": -4.2}}, "states_at_the_fermi_level_per_eV_per_atom": 0.48, "mean_states_per_eV_per_atom_in_ranges_from_the_fermi_level": {"−1.5 to 0 eV": 0.38, "−0.3 to 0 eV": 0.45, "0 to 0.3 eV": 0.49, "0 to 1.5 eV": 0.62}, "shares_at_the_fermi_level_percent": {"Ti 3d": 63, "Sc 3d": 16, "Ge 4p": 12, "N 2p": 3, "Ge 4s": 1, "the rest": 4}, "states_at_the_fermi_level_per_eV_per_atom_of_its_element": {"Sc 3d": 0.47, "Ti 3d": 0.91, "Ge 4s": 0.025, "Ge 4p": 0.23, "N 2p": 0.055}}, "structure": {"cell": {"a": 9.32, "b": 5.384, "c": 13.328, "beta": 103.67}, "sites": [["Sc", "8f", 0.0474, 0.0808, 0.9006], ["Ti", "8f", 0.1119, 0.4135, 0.084], ["Ti", "8f", 0.2232, 0.4186, 0.416], ["Ge", "4e", 0, 0.5325, 0.25], ["Ge", "8f", 0.1917, 0.107, 0.2508], ["N", "4c", 0.25, 0.25, 0], ["N", "8f", 0.0845, 0.2531, 0.5]], "relaxed_in": "r²SCAN", "starting_structure": "a calculated one from the Open Quantum Materials Database"}, "ground_state": {"method": "r²SCAN", "program": "our DFT code", "energy_above_hull_meV_per_atom": 54, "magnetic_order": "none"}, "notes_on_the_results": {"notes": ["Within 1.5 eV of the Fermi level the density of states, per eV and atom and averaged over about 0.1 eV, is highest (0.84) at the upper end of that range. Within 1.5 eV of the Fermi level it is lowest (0.31) at −0.90 eV."]}, "run_times": {"this_property": ["Our DFT code, r²SCAN single point with density of states (24 atoms, 8×8×8 k-mesh, 15×15×15 k-mesh for the density of states): 5.5 min on 16 vCPUs (AMD EPYC)."]}}